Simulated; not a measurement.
{"formula": "CaSn2O3", "space_group": "Pnma", "property": "relaxed structure and formation energy", "method": {"name": "r²SCAN+rVV10", "program": "dft", "known_error": "On layered crystals in our tests, it missed measured formation enthalpies by 0.08 eV per atom and volumes by 1.9% on average. Its competing phases and elements may have used any of our builds. Put on one zero, their energies agreed within 0.13 meV per atom in nine of ten, but about one magnetic run in fifty ended in another state."}, "notes": ["A learned potential took the relaxation's first steps, and DFT finished it. No distortion of lower symmetry was looked for, except any that an order of spins or orbitals brings, so the crystal may be unstable against one.", "The values with spin–orbit coupling rest on a further run, with no atom moved. All the others leave it out.", "The hull is built from a list of measured and predicted phases of these elements, in the same method. Most of those were relaxed by a learned potential and then loosely by DFT, which in a few left the potential's cell as it was.", "A label such as O1 counts that element's sites, in the structure's order.", "The formation energy is relative to fcc Ca, grey Sn and O₂ molecules.", "Our list of phases has no other structure of this formula, so none was compared.", "The gap in r²SCAN+rVV10 is typically 20 to 30% too narrow, by our tests."], "structure": {"cell": {"a": 5.722, "b": 13.943, "c": 5.387}, "sites": [["Ca", "4c", 0.2269, 0.25, 0.0368], ["Sn", "8d", 0.2339, 0.6029, 0.0032], ["O", "4c", 0.3175, 0.25, 0.6193], ["O", "8d", 0.0074, 0.6429, 0.7196]], "relaxed_in": "r²SCAN+rVV10", "before_relaxation": {"source": "a calculated one from the Open Quantum Materials Database", "space_group": "Pnma", "cell": {"a": 5.766, "b": 13.773, "c": 5.371}, "sites": [["Ca", "4c", 0.2311, 0.25, 0.0404], ["Sn", "8d", 0.2272, 0.5992, 0.0078], ["O", "4c", 0.3296, 0.25, 0.6248], ["O", "8d", 0.0034, 0.6403, 0.7159]]}}, "values": {"formation_energy_eV_per_atom": -2.035, "energy_above_hull_meV_per_atom": 114, "cohesive_energy_eV_per_atom": 4.98, "band_gap_eV": 1.68, "gap_is_direct": false, "least_direct_gap_eV": 1.79, "density_g_per_cm3": 5.03, "volume_Å3_per_atom": 17.91, "magnetic_order": "none", "formation_energy_with_spin_orbit_eV_per_atom": -2.028, "band_gap_with_spin_orbit_eV": 1.67, "least_direct_gap_with_spin_orbit_eV": 1.78, "dimensions_of_bonding": 2, "is_polar": false, "nearest_neighbours_Å": {"Sn–O": 2.05, "Ca–O": 2.31}, "neighbours": {"Ca": "6 O at 2.31 to 2.49 Å [distorted CaO₆ trigonal prism; 1 more O at 3.18 Å]", "Sn": "3 O (1 at 2.05, 1 at 2.08 and 1 at 2.16 Å) [SnO₃ trigonal pyramid]", "O1": "2 Sn at 2.16 Å and 2 Ca at 2.31 and 2.49 Å", "O2": "2 Sn at 2.05 and 2.08 Å (146° apart) and 2 Ca at 2.35 and 2.40 Å"}, "shortest_distances_of_other_pairs_Å": {"Ca–Sn": 3.25, "Ca–Ca": 3.67, "Sn–Sn": 3.91}, "lowest_mixture_of_other_formulas": [{"formula": "CaSnO3", "space_group": "Pnma", "share_of_atoms": 0.833, "formation_energy_eV_per_atom": -2.579, "structure_is_from": "the Materials Project"}, {"formula": "Sn", "share_of_atoms": 0.167}], "energy_above_that_mixture_meV_per_atom": 114}, "notes_on_the_results": {"notes": ["Through its 6 O, Ca shares edges with 2 Ca and 4 Sn, and corners with 2 Ca (Ca–O–Ca 123°) and 4 Sn. Through its 3 O, Sn shares edges with 2 Ca, and corners with 2 Ca and 3 Sn (Sn–O–Sn 143 to 146°).", "The strongest bonds, judged by their lengths, form layers, and the shortest contact between those is Sn–O at 3.91 Å.", "The relaxed crystal is itself among the listed phases, one from OQMD.", "No moments survive from a start with parallel spins.", "The band gap is indirect, from a point near k = (0, 0, 0.25) to Γ. At their nearest, the two edges' k-points lie 0.29 Å⁻¹ apart. The least direct gap lies at a point near k = (0, 0, 0.07). Here k is in the reciprocal axes of the conventional cell."]}, "run_times": {"relaxation_and_ground_state": ["The learned potential PET-MAD, first guess at the structure, which DFT may not use (24 atoms): 11 s on 4 vCPUs (Intel Xeon).", "r²SCAN+rVV10 single point, 2 runs (24 atoms): 13 s (18 k-points) and 34 s (24 k-points, spin-polarised) on 4 vCPUs.", "r²SCAN+rVV10 relaxation (24 atoms, 24 k-points, 8 steps): 22 s on 4 vCPUs (AMD EPYC 9R45).", "r²SCAN+rVV10 relaxation (24 atoms, 100 k-points, 2 steps): 16 s on 16 vCPUs (Intel Xeon).", "r²SCAN+rVV10 single point with band energies (24 atoms, 24 k-points, bands at 61 k-points): 17 s on 16 vCPUs (AMD EPYC).", "r²SCAN+rVV10 single point with band energies, 2 runs (24 atoms, 24 k-points): 15 s (bands at 8 k-points) and 28 s (bands at 13 k-points) on 4 vCPUs (Intel Xeon).", "r²SCAN+rVV10+SOC single point with band energies (24 atoms, 18 k-points, bands at 15 k-points): 32 s on 16 vCPUs (AMD EPYC).", "Together these used 26 vCPU-minutes."]}}